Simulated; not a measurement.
{"formula": "Ag4AuF", "space_group": "P4/mmm", "property": "electric field gradients and quadrupole couplings", "method": {"name": "r²SCAN", "program": "dft", "known_error": "In our tests on 74 crystals, 83 quadrupole couplings of various elements lay typically 10% from the measured ones, and within 25% four times in five, though small ones can be far off."}, "notes": ["Spin–orbit coupling is left out, which can move the gradients at and beside Au. In our tests it moved some heavy elements' by next to nothing, and Bi's in Bi₂Se₃ by over half."], "caution": "Some of these results are doubtful; see the notes after them.", "values": {"sites": null}, "structure": {"cell": {"a": 2.887, "c": 11.479}, "sites": [["Ag", "2g", 0, 0, 0.3597], ["Ag", "2h", 0.5, 0.5, 0.1821], ["Au", "1a", 0, 0, 0], ["F", "1d", 0.5, 0.5, 0.5]], "relaxed_in": "r²SCAN", "starting_structure": "a calculated one from the Alexandria database"}, "ground_state": {"method": "r²SCAN", "program": "dft", "energy_above_hull_meV_per_atom": 28, "magnetic_order": "none"}, "notes_on_the_results": {"notes": ["The gradients are for atoms at rest. Vzz is the tensor's principal value of largest size, in 10²¹ V/m², and η its asymmetry. C_Q is the size of eQVzz/h, for ¹⁹⁷Au, which has spin 3/2 and Q = +547 mb (Stone, IAEA, INDC(NDS)-0833, 2021). A site's number counts its element's sites in the structure's order. None is given as a value, since a gradient at Au didn't settle.", "The gradient at Au didn't settle, since its Vzz of about +4.43 changes by 1.58 on a coarser mesh of k-points.", "Vzz at other sites: Ag1 −2.01, Ag2 −0.79, F +1.15. Vzz at Ag2 is unsure, since it changes much with the k-points.", "At another element's site that isn't called unsure, a coarser mesh of k-points may change the gradient by up to a quarter, or by 0.04 × 10²¹ V/m² where it is small."]}, "run_times": {"this_property": ["r²SCAN single point with electric field gradients (6 atoms, 3,920 k-points, 800 eV cutoff): 26 s on 16 vCPUs (AMD EPYC).", "r²SCAN single point with electric field gradients (6 atoms, 1,936 k-points, 800 eV cutoff): 38 s on 4 vCPUs (AMD EPYC).", "Together these used 9.5 vCPU-minutes."]}}